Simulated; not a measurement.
{"formula": "CaGa2O4", "space_group": "Pnma", "property": "infrared spectrum", "method": {"name": "r²SCAN, from the harmonic vibrations at Γ and the Born charges", "program": "dft", "known_error": "In our tests of r²SCAN on 200 measured infrared and Raman lines of 41 crystals, half of the frequencies were within 1.6% and nine in ten within 7%, soft ones worst, but no intensity was compared with a measurement."}, "notes": ["By symmetry, the optical modes are 14Ag + 7B1g + 14B2g + 7B3g, seen in Raman spectra alone; 13B1u + 6B2u + 13B3u, seen in infrared spectra alone; and 7Au, seen in neither.", "The lines are at their harmonic, transverse frequencies. Stability away from Γ wasn't calculated. Only some are described one by one, mostly the strongest. Intensities are areas, averaged over directions and for a mole of the formula as it's written. A relative one has the largest as 100, and is null where symmetry forbids the line. Brackets give the direction of the field that is absorbed. Only the main shares of the kinetic energy are given. A line with no motion named may still stretch bonds.", "The remaining notes are on the crystal's structure and ground state.", "A real form can lie above another if it is made at high pressure or temperature. DFT can also misrank two forms, as r²SCAN puts rutile above anatase, and hcp Co above bcc.", "The gap in r²SCAN is typically 20 to 30% too narrow, by our tests."], "values": {"infrared_active_lines": 32, "strongest_line_cm-1": 344, "its_intensity_km_per_mol": 1325, "total_intensity_km_per_mol": 4984, "highest_polar_longitudinal_frequency_cm-1": 679, "lines": [{"frequency_cm-1": 98, "symmetry": "Au", "relative_intensity": null, "raman_active": false, "kinetic_energy": "Ga 82%"}, {"frequency_cm-1": 274, "symmetry": "B3u (∥ a)", "relative_intensity": 52, "raman_active": false, "kinetic_energy": "O 53%, Ca 36%"}, {"frequency_cm-1": 274, "symmetry": "B1u (∥ c)", "relative_intensity": 14, "raman_active": false, "kinetic_energy": "Ca 78%"}, {"frequency_cm-1": 323, "symmetry": "B2u (∥ b)", "relative_intensity": 12, "raman_active": false, "kinetic_energy": "O 93%", "motion": "stretches Ga–O"}, {"frequency_cm-1": 344, "symmetry": "B2u (∥ b)", "relative_intensity": 100, "raman_active": false, "kinetic_energy": "O 80%", "motion": "stretches Ga–O"}, {"frequency_cm-1": 346, "symmetry": "B1u (∥ c)", "relative_intensity": 66, "raman_active": false, "kinetic_energy": "O 72%, Ga 26%", "motion": "stretches Ga–O"}, {"frequency_cm-1": 376, "symmetry": "B3u (∥ a)", "relative_intensity": 53, "raman_active": false, "kinetic_energy": "O 85%", "motion": "stretches Ga–O"}, {"frequency_cm-1": 382, "symmetry": "B1u (∥ c)", "relative_intensity": 19, "raman_active": false, "kinetic_energy": "O 73%, Ga 25%", "motion": "stretches Ga–O"}, {"frequency_cm-1": 481, "symmetry": "B1u (∥ c)", "relative_intensity": 13, "raman_active": false, "kinetic_energy": "O 96%", "motion": "stretches Ga–O"}, {"frequency_cm-1": 679, "symmetry": "B2g", "relative_intensity": null, "raman_active": true, "kinetic_energy": "O 92%", "motion": "stretches Ga–O"}], "all_absorbing_lines_cm-1": [113, 126, 129, 147, 167, 177, 210, 217, 274, 274, 303, 305, 320, 323, 332, 344, 346, 355, 365, 376, 382, 425, 451, 458, 481, 497, 567, 592, 608, 643, 653, 655], "their_relative_intensities": [0, 0, 1, 0, 0, 0, 0, 1, 52, 14, 9, 3, 0, 12, 0, 100, 66, 1, 12, 53, 19, 6, 7, 3, 13, 0, 0, 2, 0, 0, 0, 1]}, "structure": {"cell": {"a": 9.114, "b": 2.984, "c": 10.565}, "sites": [["Ca", "4c", 0.2426, 0.25, 0.1547], ["Ga", "4c", 0.0644, 0.25, 0.3884], ["Ga", "4c", 0.0822, 0.25, 0.8959], ["O", "4c", 0.0817, 0.25, 0.5722], ["O", "4c", 0.2959, 0.25, 0.8393], ["O", "4c", 0.3824, 0.25, 0.5222], ["O", "4c", 0.4733, 0.25, 0.2836]], "relaxed_in": "r²SCAN", "starting_structure": "a calculated one from the Materials Project"}, "ground_state": {"method": "r²SCAN", "program": "dft", "energy_above_hull_meV_per_atom": 8, "magnetic_order": "none"}, "notes_on_the_results": {"notes": ["The Born charges, as means over directions and each element's atoms, are 2.44 for Ca, 3.23 for Ga and −2.23 for O.", "The remaining notes are on the crystal's structure and ground state.", "The crystal lies 8 meV per atom above another structure of this formula, a measured one (COD 2002270) in space group Pna2_1."]}, "run_times": {"this_property": ["r²SCAN DFPT Γ-point phonons, permittivity and Born charges with their ground state (28 atoms, 40 k-points, 160-point k-mesh for the field's response in a reduced basis): 7.7 min on 16 vCPUs (AMD EPYC)."]}}